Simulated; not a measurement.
{"formula": "Cs2Pd3ThS6", "space_group": "Fmmm", "property": "electric field gradients and quadrupole couplings", "method": {"name": "r²SCAN+rVV10", "program": "dft", "known_error": "In our tests on 74 crystals, 83 quadrupole couplings of various elements lay typically 10% from the measured ones, and within 25% four times in five, though small ones can be far off."}, "notes": ["The gradients are for atoms at rest. Vzz is the tensor's principal value of largest size. A coupling is the size of eQVzz/h, for the isotope's tabulated quadrupole moment Q (Stone, IAEA, INDC(NDS)-0833, 2021). A site's number counts its element's sites in the structure's order.", "Spin–orbit coupling is left out, which can move the gradients at and beside Th. In our tests it moved some heavy elements' by next to nothing, and Bi's in Bi₂Se₃ by over half.", "We haven't compared a gradient at Th with measurement, so the known error doesn't cover it.", "The remaining notes are on the crystal's structure and ground state.", "The gap in r²SCAN+rVV10 is typically 20 to 30% too narrow, by our tests."], "caution": "Some of these results are doubtful; see the notes after them.", "values": {"sites": {"Cs1": {"Vzz_1e21_V_per_m2": 2.39, "asymmetry": 0.27, "isotope": "133Cs", "quadrupole_coupling_size_MHz": 0.198, "highest_NQR_line_MHz": 0.042}, "Cs2": {"Vzz_1e21_V_per_m2": 3.15, "asymmetry": 0.44, "isotope": "133Cs", "quadrupole_coupling_size_MHz": 0.261, "highest_NQR_line_MHz": 0.055}, "Pd1": {"Vzz_1e21_V_per_m2": null}, "Pd2": {"Vzz_1e21_V_per_m2": null}, "Th": {"Vzz_1e21_V_per_m2": -8.63, "asymmetry": 0.28, "isotope": "229Th", "quadrupole_coupling_size_MHz": 649, "highest_NQR_line_MHz": 192}, "S1": {"Vzz_1e21_V_per_m2": -10.7, "asymmetry": 0.14, "Vzz_axis": "at 83° to its shortest bond (to Pd)", "isotope": "33S", "quadrupole_coupling_size_MHz": 18.0, "highest_NQR_line_MHz": 9.04}, "S2": {"Vzz_1e21_V_per_m2": -11.2, "asymmetry": 0.13, "Vzz_axis": "at 82° to its shortest bond (to Pd)", "isotope": "33S", "quadrupole_coupling_size_MHz": 18.8, "highest_NQR_line_MHz": 9.43}}}, "structure": {"cell": {"a": 9.92, "b": 14.973, "c": 17.247}, "sites": [["Cs", "8f", 0.25, 0.25, 0.25], ["Cs", "8h", 0, 0.2052, 0], ["Pd", "8g", 0.3193, 0, 0], ["Pd", "16n", 0.159, 0, 0.1553], ["Th", "8i", 0, 0, 0.3327], ["S", "16m", 0, 0.1064, 0.1969], ["S", "32p", 0.1974, 0.1079, 0.4016]], "relaxed_in": "r²SCAN+rVV10", "starting_structure": "a guess, made by putting other elements into another crystal's structure, and relaxing or resizing it with learned potentials"}, "ground_state": {"method": "r²SCAN+rVV10", "program": "dft", "energy_above_hull_meV_per_atom": 0, "magnetic_order": "none"}, "notes_on_the_results": {"notes": ["In 10²¹ V/m², Vzz comes out as +3.49 (asymmetry 0.82) at Pd1 and +3.36 (asymmetry 0.82) at Pd2. That isn't given as a value, since it's what is left of large parts that cancel, on which our codes have disagreed.", "By Löwdin's projections, S1's p orbital along the axis of Vzz holds 1.65 electrons, and the two across it 1.45 each on average; S2's p orbital along the axis of Vzz holds 1.65 electrons, and the two across it 1.45 each on average. These counts move charge from anions to cations, so they compare only between sites with like neighbours, and to about 0.03 electron. In our tests such counts followed large changes of a gradient, but not always those of about 10%.", "Where the asymmetry is near 1, Vzz's sign and axis say little."]}, "run_times": {"this_property": ["r²SCAN+rVV10 single point with electric field gradients (24 atoms, 72 k-points): 28 s on 16 vCPUs (Intel Xeon).", "r²SCAN+rVV10 single point (24 atoms, 72 k-points): 46 s on 16 vCPUs (Intel Xeon).", "Together these used 20 vCPU-minutes."]}}